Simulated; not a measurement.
{"formula": "TlCd(NO2)3", "space_group": "R3", "property": "point defect", "of": {"defect": "Tl on Cd's site"}, "method": {"name": "DD-RSH-CAM supercell at one k-point, with the atoms held where r²SCAN left them after a search in PBEsol, and corrected for its size", "program": "VASP 6.6.1, with our DFT code for the band gap and the permittivities, and pydefect 0.10.1 for the correction"}, "notes": ["Charges from +1 to −1 were calculated, in a supercell of 88 atoms whose images lie 10.7 Å apart. There, at one mean-value k-point, away from Γ, VASP relaxed eleven defect structures with PBEsol, and then, with r²SCAN, the best at each charge that the defect held. A relaxation stops, often at its first step in the second functional, once it is predicted to gain under 4 meV more in the first or 8 meV in the second, and that gain is counted. One that runs out of steps may have up to 50 meV left. The size correction (after Kumagai and Oba) uses a static permittivity of 10.5 to 10.8 by axis.", "Only the nearest neighbours are listed, so longer bonds may be left out.", "In our tests on nine oxides of Zn, Cd or main-group metals, DD-RSH-CAM's gap was always wider than the measured one, by 0.7 eV on average. So this gap may be too wide, and levels may lie nearer one edge or both than is given.", "The remaining notes are on the crystal's structure and ground state.", "The gap of an oxide of Zn, Cd, In or tetravalent Sn in r²SCAN is often half the real one.", "With spin–orbit coupling a gap in r²SCAN is usually too narrow, so it needn't be nearer the real one than the gap without."], "caution": "Some of these results are doubtful; see the notes after them.", "structure": {"cell": {"a": 7.615, "c": 9.151}, "sites": [["Tl", "3a", 0, 0, 0], ["Cd", "3a", 0, 0, 0.4758], ["N", "9b", 0.1699, 0.7814, 0.32], ["O", "9b", 0.0013, 0.7671, 0.2945], ["O", "9b", 0.1119, 0.3764, 0.4265]], "relaxed_in": "r²SCAN", "starting_structure": "a calculated one from the Materials Project"}, "values": {"host_band_gap_eV": 5.92, "stable_charges": null, "transition_levels": [{"charges": "+1/-1", "above_valence_band_eV": null, "below_conduction_band_eV": null}]}, "ground_state": {"method": "r²SCAN", "program": "our DFT code", "energy_above_hull_meV_per_atom": 106, "magnetic_order": "none"}, "notes_on_the_results": {"notes": ["VASP then ran DD-RSH-CAM on three of the defect's structures and on the perfect cell, with the atoms held. Those are the states that were stable in r²SCAN or might become so, and the hybrid hasn't tested any other charge. The valence-band top is the perfect cell's highest level, moved by r²SCAN's step from its k-point to the true top, and the gap of 5.9 eV is DD-RSH-CAM's by our DFT code. These values leave out spin–orbit coupling, which narrows the ground state's gap by 0.14 eV. DD-RSH-CAM's share of exact exchange falls from 100% at short range to 30% at long range, which is the inverse of the crystal's electronic permittivity, and is half way between at 0.4 Å.", "The study in r²SCAN has these doubts. At a charge of −1, but for the move of the conduction-band bottom to HSE06's, electrons are bound hardly more deeply than in the perfect crystal, if at all, and may lie on the host. So that charge isn't counted. Whether a charge more negative than +1 is stable isn't known, since that turns on an energy that this method can't give. The hybrid ran only on its structures, so a level beside a charge of −1 isn't settled here either.", "As the Fermi level rises through the gap, the defect's charge seems to go from +1 to −1. (+1/−1) isn't settled, and came out 3.30 eV above the valence-band top and 2.62 eV below the conduction-band bottom. It takes more than one electron at once, but there the charge 0 lies 0.09 eV higher, so near that a negative U isn't shown.", "Counting from the valence-band top, the study from r²SCAN's energies, in HSE06's gap of 3.9 eV, has (+1/−1) at 2.16 eV. That puts (+1/−1) 1.70 eV below HSE06's conduction-band bottom. Not all of that study's levels are settled.", "At a charge of +1, it has 6 O at 2.45 to 2.54 Å and 6 N at 2.46 to 2.92 Å, where Cd had 6 O at 2.43 to 2.59 Å and 6 N at 2.46 to 2.94 Å. At a charge of −1, it has 6 N at 2.70 to 3.15 Å and 6 O at 2.72 to 2.79 Å, where Cd had 6 O at 2.43 to 2.59 Å and 6 N at 2.46 to 2.94 Å.", "At a charge of −1, DD-RSH-CAM leaves a force of 0.7 eV/Å, net of any in the perfect cell, on an atom, so that state might gain up to some tenths of an eV by relaxing.", "The remaining notes are on the crystal's structure and ground state.", "Learned potentials relaxed some other structures of this formula and put them higher, and DFT didn't calculate them, so one may still be lower."], "on_the_method": {"known_error": "This sort of defect wasn't checked systematically, but donors' levels deeper than 0.1 eV were 0.4 eV from measured ones on average, and anion vacancies' 0.2 eV."}}, "run_times": {"this_property": ["Our DFT code, r²SCAN DFPT permittivity and Born charges with their ground state (11 atoms, 108 k-points, further k-points of its own for the field's response): 12 s on 16 vCPUs (AMD EPYC).", "Our DFT code, RPA@r²SCAN dielectric matrix at one q-point with its ground state (11 atoms, 4 k-points, 639 empty bands, 150 eV screening cutoff): 13 s on 16 vCPUs (Intel Xeon).", "Our DFT code, DD-RSH-CAM single point (11 atoms, 54 k-points): 40 s on 16 vCPUs (Intel Xeon).", "Our DFT code, DD-RSH-CAM's screened stand-in single point with band energies (11 atoms, 54 k-points, bands at 2 k-points): 62 s on 16 vCPUs (Intel Xeon).", "Our DFT code, r²SCAN single point (11 atoms, 250 k-points): 20 s on 4 vCPUs (Intel Xeon).", "Our DFT code, HSE06 single point with band energies (11 atoms, 54 k-points, bands at 2 k-points): 25 s on 16 vCPUs (AMD EPYC).", "Our DFT code, r²SCAN single point with band energies (11 atoms, 128 k-points, bands at 4 k-points): 13 s on 4 vCPUs (Intel Xeon).", "Our DFT code, r²SCAN DFPT Γ-point phonons, permittivity and Born charges with their ground state (11 atoms, 108 k-points, further k-points of its own for the field's response): 20 s on 16 vCPUs (AMD EPYC).", "pydefect, finite-size charge corrections, 12 runs: 2 to 3 s each on 4 vCPUs (AMD EPYC), summing to 31 s.", "Its runs, timed or not, include those on the perfect crystal, and the semilocal search for the defect's structures."]}}